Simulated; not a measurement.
{"formula": "YScP2", "space_group": "P4/mmm", "property": "plasma frequency and Fermi velocity", "method": {"name": "r²SCAN", "program": "The DFT code and BoltzTraP2 26.3.1", "known_error": "In our tests on 28 metals, its plasma frequencies missed the measured ones by 13% in the median and were mostly too high, most of all in the magnets Fe and FeSn, at 1.7 and 2.6 times the measured."}, "notes": ["BoltzTraP2 interpolated the bands from 3825 irreducible k-points. The sums over the Fermi surface are at 300 K, without spin–orbit coupling. The plasma frequency is Drude's, unscreened. All electrons are taken to have one mean free path λ, which isn't calculated. Correlations that make electrons heavier are left out."], "values": {"plasma_frequency_eV": 1.91, "rms_fermi_velocity_1e5_m_per_s": 5.75, "resistivity_times_mean_free_path_1e-16_ohm_m2": 80.8, "lowest_plasma_frequency_eV": 1.79, "highest_plasma_frequency_eV": 2.13, "resistivity_times_mean_free_path_along_best_axis_1e-16_ohm_m2": 67.1, "resistivity_times_mean_free_path_along_worst_axis_1e-16_ohm_m2": 89.9}, "structure": {"cell": {"a": 3.904, "c": 5.513}, "sites": [["Y", "1a", 0, 0, 0], ["Sc", "1d", 0.5, 0.5, 0.5], ["P", "1b", 0, 0, 0.5], ["P", "1c", 0.5, 0.5, 0]], "relaxed_in": "r²SCAN", "starting_structure": "a calculated one from the Alexandria database"}, "ground_state": {"method": "r²SCAN", "program": "dft", "energy_above_hull_meV_per_atom": 55, "magnetic_order": "none"}, "notes_on_the_results": {"notes": ["The plasma frequency is 1.79 eV in the ab plane and 2.13 along c, with a root mean square of 1.91. On their own k-mesh, these sums have 0.089 states per eV and atom at the Fermi level.", "The resistivity times λ is 89.9 × 10⁻¹⁶ Ω m² in the ab plane and 67.1 along c, with a harmonic mean of 80.8."]}, "run_times": {"this_property": ["r²SCAN single point with band energies, 7 runs (4 atoms, 490 k-points): from 8 s (bands at 100 k-points) to 13 s (bands at 581 k-points) on 4 vCPUs, summing to 74 s.", "r²SCAN single point with band energies, 3 runs (4 atoms, 490 k-points): from 8 s (bands at 1,913 k-points) to 10 s (bands at 1,443 k-points) on 16 vCPUs (AMD EPYC), summing to 26 s.", "BoltzTraP2, band interpolation and Boltzmann transport, 4 runs (4 atoms, 5 bands): from 5 s (100 irreducible k-points) to 22 s (1,443 irreducible k-points) on 4 vCPUs (AMD EPYC), summing to 42 s.", "BoltzTraP2, band interpolation and Boltzmann transport (4 atoms, 5 bands, 3,825 irreducible k-points): 70 s on 32 vCPUs (AMD EPYC).", "Together these used 52 vCPU-minutes."]}}